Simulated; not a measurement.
{"formula": "Ba2Ti6O11N2", "space_group": "Cm", "property": "elastic stiffness", "method": {"name": "r²SCAN, from the stresses under strains of about 1% with the atoms relaxed, at 0 K", "program": "dft", "known_error": "In our tests of r²SCAN on semiconductors and insulators without moments, the bulk modulus was typically 6% from the measured one (167 crystals), and the shear modulus 4%, mostly too high (57)."}, "notes": ["The constants are the independent ones, in Voigt's notation, with x along a and y in the plane of a and b.", "The first three moduli are a polycrystal's, as Hill's means of Reuss's and Voigt's bounds, and they give the sound speeds and the Debye temperature. The hydrostatic bulk modulus is a single crystal's, in the limit of zero pressure. The minimum conductivity is Cahill's estimate of what vibrations alone would carry in the same solid fully disordered, at high temperature, and isn't the crystal's.", "An elastically stable crystal can still have unstable vibrations.", "The remaining notes are on the crystal's structure and ground state.", "The gap in r²SCAN is typically 20 to 30% too narrow, by our tests."], "structure": {"cell": {"a": 15.221, "b": 3.918, "c": 9.153, "beta": 98.54}, "sites": [["Ba", "2a", 0, 0, 0], ["Ba", "2a", 0.1007, 0, 0.5428], ["Ti", "2a", 0.3035, 0, 0.9874], ["Ti", "2a", 0.3852, 0, 0.3248], ["Ti", "2a", 0.4328, 0, 0.6761], ["Ti", "2a", 0.6764, 0, 0.8675], ["Ti", "2a", 0.7252, 0, 0.1939], ["Ti", "2a", 0.7892, 0, 0.532], ["O", "2a", 0.2544, 0, 0.1976], ["O", "2a", 0.3127, 0, 0.5251], ["O", "2a", 0.3874, 0, 0.8526], ["O", "2a", 0.427, 0, 0.1545], ["O", "2a", 0.4799, 0, 0.4708], ["O", "2a", 0.5491, 0, 0.7625], ["O", "2a", 0.6231, 0, 0.0645], ["O", "2a", 0.687, 0, 0.3836], ["O", "2a", 0.7191, 0, 0.6717], ["O", "2a", 0.8534, 0, 0.3375], ["O", "2a", 0.9146, 0, 0.6504], ["N", "2a", 0.19, 0, 0.8693], ["N", "2a", 0.79, 0, 0.0114]], "relaxed_in": "r²SCAN", "starting_structure": "a calculated one from the Materials Project"}, "values": {"bulk_modulus_GPa": 145, "shear_modulus_GPa": 73.9, "young_modulus_GPa": 189, "poisson_ratio": 0.28, "elastically_stable": true, "elastic_constants_GPa": {"C11": 182, "C12": 111, "C13": 83.5, "C22": 309, "C23": 92.8, "C33": 278, "C44": 87.1, "C55": 52.5, "C66": 84.3, "C15": 5.8, "C25": 2.6, "C35": 13.1, "C46": 9.8}, "density_g_per_cm3": 4.71, "hydrostatic_bulk_modulus_GPa": 140, "bulk_modulus_bounds_GPa": [140, 149], "shear_modulus_bounds_GPa": [70.9, 76.9], "universal_anisotropy_index": 0.49, "bulk_over_shear_modulus": 1.96, "young_moduli_along_x_y_z_GPa": [132, 234, 230], "linear_compressibilities_along_x_y_z_per_TPa": [3.8, 1.26, 2.08], "longitudinal_sound_speed_km_per_s": 7.18, "transverse_sound_speed_km_per_s": 3.96, "mean_sound_speed_km_per_s": 4.41, "debye_temperature_K": 561, "minimum_lattice_thermal_conductivity_W_per_m_K": 1.5}, "ground_state": {"method": "r²SCAN", "program": "dft", "energy_above_hull_meV_per_atom": 17, "magnetic_order": "none"}, "run_times": {"this_property": ["r²SCAN relaxation in a fixed cell for the elastic constants, 9 runs (21 atoms, 80 k-points): from 23 s (5 steps) to 59 s (7 steps) on 16 vCPUs (AMD EPYC), summing to 6.3 min."]}}